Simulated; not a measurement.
{"formula": "MgGa2O4", "space_group": "P4_122", "property": "quasiparticle band gap", "method": {"name": "G₀W₀ from r²SCAN, without phonons or spin–orbit coupling, but for the values that name the coupling", "program": "dft", "known_error": "In our tests on 25 oxides such as SnO₂, CaO and LaAlO₃, G₀W₀ from r²SCAN missed 12 measured band gaps by 0.4 eV on average, either way, and lay 0.3 above 13 edges of absorption."}, "notes": ["For the gap with spin–orbit coupling, each band edge is moved as the coupling moves it in r²SCAN.", "Excitons absorb light below this gap: by some tens of meV in a covalent semiconductor, by up to several tenths of an eV in an oxide, and by 1 to 4 eV where molecular ions or separate groups, such as NO₂⁻ or VO₄³⁻, hold them.", "The DFT code gives the quasiparticle levels, and our own scripts extrapolate them in plane waves and k-points and interpolate them onto a denser mesh of k-points."], "structure": {"cell": {"a": 5.849, "c": 8.264}, "sites": [["Mg", "4a", 0, 0.2448, 0], ["Ga", "4b", 0.5, 0.2427, 0], ["Ga", "4c", 0.2533, 0.2533, 0.375], ["O", "8d", 0.0106, 0.2579, 0.751], ["O", "8d", 0.258, 0.4865, 0.9899]], "relaxed_in": "r²SCAN", "starting_structure": "a calculated one from the Open Quantum Materials Database"}, "values": {"band_gap_eV": 5.67, "gap_type": "indirect", "valence_top_at": "X", "conduction_bottom_at": "Γ", "least_direct_gap_eV": 5.83, "least_direct_gap_at": "Γ", "numerical_error_eV": 0.08, "quasiparticle_weight_at_valence_top": 0.79, "quasiparticle_weight_at_conduction_bottom": 0.85, "gap_between_the_same_states_in_r²SCAN_eV": 3.68, "gap_between_the_same_states_with_bare_exchange_eV": 13.3, "band_gap_with_spin_orbit_eV": 5.67, "least_direct_gap_with_spin_orbit_eV": 5.82}, "ground_state": {"method": "r²SCAN", "program": "dft", "energy_above_hull_meV_per_atom": 0, "band_gap_eV": 3.68, "magnetic_order": "none"}, "notes_on_the_results": {"notes": ["On 27 k-points, with the screening and the empty bands cut off at 100 eV, G₀W₀'s gap is an unconverged 5.30 eV. Extrapolating the mesh, from 8 and 27 points, changes that by −0.02 eV. Extrapolating the basis, by runs with harder PAW files and cutoffs of up to 260 eV on a coarser mesh, and by a remainder that is fitted to higher cutoffs in small cells, changes it by +0.38 eV. The numerical error is about ±0.08 eV, mostly from the basis.", "Spin–orbit coupling changes r²SCAN's gap by under 0.02 eV."]}, "run_times": {"this_property": ["G₀W₀@r²SCAN quasiparticle energies with their ground state, 4 runs (28 atoms): from 18 s (2 k-points, 762 bands, 100 eV screening cutoff) to 73 s (2 k-points, 1,513 bands, 165 eV screening cutoff) on 4 vCPUs (AMD EPYC), summing to 3.0 min.", "G₀W₀@r²SCAN quasiparticle energies with their ground state, 2 runs (28 atoms): 30 s (3×3×3 k-mesh, 762 bands, 100 eV screening cutoff) and 57 s (2 k-points, 2,844 bands, 260 eV screening cutoff) on 16 vCPUs (AMD EPYC).", "r²SCAN single point with band energies (28 atoms, 36 k-points, bands at 6 k-points): 15 s on 4 vCPUs (AMD EPYC).", "r²SCAN+SOC single point with band energies (28 atoms, 36 k-points, with a search for the band edges over many further k-points): 24 s on 16 vCPUs (AMD EPYC).", "Together these used 42 vCPU-minutes."]}}